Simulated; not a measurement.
{"formula": "Fr6SnBr8", "space_group": "R-3", "property": "Mössbauer parameters", "of": {"nucleus": "119Sn"}, "method": {"name": "r²SCAN+rVV10", "program": "dft", "known_error": "In our tests its isomer shifts missed 27 measured ones by 0.12 mm/s on average, and its splittings were typically a quarter off, and too large for tin(II)."}, "notes": ["The parameters are for atoms at rest. Velocities are for the γ ray of 23.87 keV. The splitting has the sign of eQVzz, for the excited level's tabulated quadrupole moment Q of −132 mb (Stone, IAEA, INDC(NDS)-0833, 2021).", "The isomer shift is against CaSnO₃ or SnO₂, from the density at the nucleus by a straight line that is fitted to the measured shifts of 27 sites. How well it ranks similar crystals hasn't been tested.", "Spin–orbit coupling is left out, which can move the gradients at and beside Sn. In our tests it moved some heavy elements' by next to nothing, and Bi's in Bi₂Se₃ by over half.", "The remaining notes are on the crystal's structure and ground state.", "Nearly all the compounds of Fr from which the hull is built are copies of like elements' compounds, so a missing competing phase is likelier than usual.", "The gap of a halide in r²SCAN+rVV10 is typically 25 to 35% too narrow, by our tests."], "values": {"sites": {"Sn": {"isomer_shift_mm_per_s": 4.21, "quadrupole_splitting_mm_per_s": -0.08, "Vzz_1e21_V_per_m2": 0.98, "asymmetry": 0, "Vzz_axis": "along c"}}}, "structure": {"cell": {"a": 10.499, "c": 21.114}, "sites": [["Fr", "18f", 0.0181, 0.4092, 0.9169], ["Sn", "3a", 0, 0, 0], ["Br", "6c", 0, 0, 0.3455], ["Br", "18f", 0.0084, 0.2413, 0.0794]], "relaxed_in": "r²SCAN+rVV10", "starting_structure": "a guess, made by putting other elements into another crystal's structure, with its cell estimated from like compounds, by learned potentials and a fit to DFT's volumes"}, "ground_state": {"method": "r²SCAN+rVV10", "program": "dft", "energy_above_hull_meV_per_atom": 41, "magnetic_order": "none"}, "notes_on_the_results": {"notes": ["By Löwdin's projections, Sn's valence shell holds 1.95 s and 1.45 p electrons, of which the p orbital along the axis of Vzz holds 0.48 electrons, and the two across it 0.49 each on average. These counts move charge from anions to cations, so they compare only between sites with like neighbours, and to about 0.03 electron. In our tests an imbalance of under 0.2 electron followed the gradient poorly. In a few test crystals an s electron was worth about +3.6 mm/s of shift, and a p electron −0.4."]}, "run_times": {"this_property": ["r²SCAN+rVV10 single point with electric field gradients (15 atoms, 4×4×4 k-mesh): 18 s on 16 vCPUs (Intel Xeon).", "r²SCAN+rVV10 single point (15 atoms, 4×4×4 k-mesh): 27 s on 16 vCPUs (Intel Xeon).", "Together these used 12 vCPU-minutes."]}}